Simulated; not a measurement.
{"formula": "CaZn2(O2)(PO4)2", "space_group": "C2/c", "property": "a calculation that gave no result", "of": {"calculation": "the spins' linear response", "settings": {"transition": "Néel", "functional": "r2SCAN"}}, "method": {"name": "the spins' linear response, for the crystal as relaxed in r²SCAN", "program": "dft"}, "notes": ["The remaining notes are on the crystal's structure and ground state.", "Where the moments lie on non-metals, the gap in r²SCAN can be far narrower than a hybrid functional's.", "r²SCAN can choose the wrong magnetic order, or give one to a crystal that really has none."], "structure": {"cell": {"a": 17.415, "b": 7.445, "c": 6.649, "beta": 109.12}, "sites": [["Ca", "4e", 0, 0.1209, 0.25], ["Zn", "8f", 0.2132, 0.4906, 0.4694], ["P", "8f", 0.1489, 0.1777, 0.6705], ["O", "8f", 0.0221, 0.4388, 0.0417], ["O", "8f", 0.0737, 0.0585, 0.6099], ["O", "8f", 0.1447, 0.2833, 0.4662], ["O", "8f", 0.1519, 0.2983, 0.857], ["O", "8f", 0.2275, 0.0576, 0.7322]], "relaxed_in": "r²SCAN", "starting_structure": "a calculated one from the Alexandria database"}, "ground_state": {"method": "r²SCAN", "program": "dft", "energy_above_hull_meV_per_atom": 36, "magnetic_order": "antiferromagnetic"}, "notes_on_the_results": {"notes": ["The calculation in r²SCAN gave no ordering temperature. The response couldn't be completed, as happens where a moment dies on the finer mesh or the state is unstable, so there are no values."]}, "run_times": {"this_calculation": ["r²SCAN single point (30 atoms, 48 k-points, spin-polarised, light settings): 19 s on 16 vCPUs (AMD EPYC).", "r²SCAN single point with exchange couplings, stopped by an error (30 atoms, 48 k-points, spin-polarised): 5.7 min on 16 vCPUs (AMD EPYC).", "Together these used 97 vCPU-minutes."]}}